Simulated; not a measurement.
{"formula": "NH4MnF3", "space_group": "Pnma", "property": "relaxed structure and formation energy", "method": {"name": "r²SCAN+U (U = 1.7 eV on Mn)", "program": "dft", "known_error": "On oxides and halides with a U in our tests, it missed measured formation enthalpies by 0.03 eV per atom and volumes by 1% on average. Its competing phases and elements may have used any of our builds. Put on one zero, their energies agreed within 0.13 meV per atom in nine of ten, but about one magnetic run in fifty ended in another state."}, "notes": ["A learned potential took the relaxation's first steps, and DFT finished it. No distortion of lower symmetry was looked for, except any that an order of spins or orbitals brings, so the crystal may be unstable against one.", "The hull is built from a list of measured and predicted phases of these elements, in the same method. Most of those were relaxed by a learned potential and then loosely by DFT, which in a few left the potential's cell as it was.", "The energies of the metals with a U, and of O₂, F₂ and Cl₂, each have a shift that is fitted to measured formation enthalpies.", "In our tests on fluorides of Cr and Co, the method favoured the metal's higher valence by about 0.2 eV per metal atom, which bears on the energy above the hull.", "The formation energy leaves out zero-point energy, which matters with so much hydrogen, and in our tests those of compounds rich in N–H bonds lay 0.06 to 0.19 eV per atom below their measured enthalpies.", "A label such as H1 counts that element's sites, in the structure's order.", "The formation energy is relative to N₂ molecules, H₂ molecules, Mn's fitted energy and F₂'s fitted energy.", "Our list of phases has no other structure of this formula, so none was compared.", "The relaxed crystal is itself among the listed phases, one from the Materials Project.", "In our tests on five chlorides and bromides, the gap in r²SCAN with a U was up to 1.5 eV too narrow. We have tested no fluoride, whose gap may be several eV too narrow.", "r²SCAN+U can choose the wrong magnetic order, or give one to a crystal that really has none."], "structure": {"cell": {"a": 5.931, "b": 8.588, "c": 5.941}, "sites": [["N", "4c", 0.0009, 0.25, 0.502], ["H", "4c", 0.0306, 0.25, 0.6724], ["H", "4c", 0.3296, 0.25, 0.0211], ["H", "8d", 0.0709, 0.1526, 0.429], ["Mn", "4a", 0, 0, 0], ["F", "4c", 0.0192, 0.25, 0.9771], ["F", "8d", 0.2237, 0.0117, 0.2763]], "relaxed_in": "r²SCAN+U (U = 1.7 eV on Mn)", "before_relaxation": {"source": "a calculated one from the Materials Project", "space_group": "Pnma", "cell": {"a": 6.017, "b": 8.721, "c": 6.039}, "sites": [["N", "4c", 0.0026, 0.25, 0.4968], ["H", "4c", 0.0358, 0.25, 0.6654], ["H", "4c", 0.3319, 0.25, 0.0209], ["H", "8d", 0.0713, 0.1531, 0.4226], ["Mn", "4a", 0, 0, 0], ["F", "4c", 0.0241, 0.25, 0.9748], ["F", "8d", 0.2243, 0.0127, 0.2763]]}}, "values": {"formation_energy_eV_per_atom": -1.629, "energy_above_hull_meV_per_atom": 0, "band_gap_eV": 4.23, "gap_is_direct": false, "least_direct_gap_eV": 4.32, "density_g_per_cm3": 2.85, "volume_Å3_per_atom": 8.41, "magnetic_order": "antiferromagnetic", "kind_of_order_is_decided_in_this_method": true, "net_moment_μB_per_formula_unit": 0.0, "dimensions_of_bonding": 3, "is_polar": false, "nearest_neighbours_Å": {"N–H": 1.03, "H–F": 1.76, "Mn–F": 2.11}, "neighbours": {"N": "4 H at 1.03 Å", "H1, H2 and H3": "1 N at 1.03 Å, facing 1 F at 1.76 to 1.86 Å (N–H···F 164 to 169°)", "Mn": "6 F (4 at 2.11 and 2 at 2.15 Å) [MnF₆ octahedron]", "F1": "2 H at 1.81 and 1.86 Å (bonded to other atoms) and 2 Mn at 2.15 Å (Mn–F–Mn 171°)", "F2": "1 H at 1.76 Å (bonded to another atom) and 2 Mn at 2.11 Å (Mn–F–Mn 167°)"}, "lowest_mixture_of_other_formulas": [{"formula": "NH4F", "space_group": "P6_3mc", "share_of_atoms": 0.667, "formation_energy_eV_per_atom": -0.936, "structure_is_from": "the Materials Project"}, {"formula": "MnF2", "space_group": "P4_2/mnm", "share_of_atoms": 0.333, "formation_energy_eV_per_atom": -2.953, "structure_is_from": "the Materials Project"}], "energy_above_that_mixture_meV_per_atom": -20}, "measured": ["Measured on NH4MnF3 (cubic perovskite, Pm-3m): density 2.83 g/cm³ (X-ray diffraction).", "Measured on NH4MnF3 (cubic perovskite, Pm-3m): density 2.76 g/cm³ (pycnometry)."], "notes_on_the_results": {"notes": ["Through its 6 F, Mn shares corners with 6 Mn (Mn–F–Mn 167 to 171°). That count leaves out N.", "Occupations of the d shells' natural orbitals, out of 1 for each spin, with U = 1.7 eV on Mn: Mn, majority 1.00 × 3, 0.99 × 2 and minority 0.07 × 2, 0.03, 0.02 × 2.", "The band gap is indirect, from the zone-boundary point k = (0, 0.5, 0.5) to Γ. The least direct gap lies at Γ. Here k is in the reciprocal axes of the conventional cell."]}, "run_times": {"relaxation_and_ground_state": ["The learned potential PET-OMat, first guess at the structure, which DFT may not use (36 atoms): 26 s on 4 vCPUs (AMD EPYC).", "r²SCAN+U single point, 19 runs (spin-polarised): from 9 s (36 atoms, 24 k-points, light settings) to 56 s (72 atoms, 12 k-points, light settings) on 4 vCPUs, summing to 9.1 min.", "r²SCAN+U single point (72 atoms, 12 k-points, spin-polarised, light settings): 8 s on 16 vCPUs (AMD EPYC).", "r²SCAN+U relaxation (36 atoms, 36 k-points, spin-polarised, 7 steps): 35 s on 4 vCPUs (AMD EPYC 9R45).", "r²SCAN+U relaxation (36 atoms, 150 k-points, spin-polarised, 2 steps): 4 s on one H100 GPU.", "r²SCAN+U relaxation (36 atoms, 150 k-points, spin-polarised, 6 steps): 24 s on 16 vCPUs (AMD EPYC).", "r²SCAN+U single point with band energies (36 atoms, 150 k-points, bands at 98 k-points, spin-polarised): 4 s on one H100 GPU.", "r²SCAN+U single point with band energies (36 atoms, 150 k-points, bands at 42 k-points, spin-polarised): 61 s on 4 vCPUs (Intel Xeon 6975P-C).", "Together these used 53 vCPU-minutes and 7 s of an H100."]}}